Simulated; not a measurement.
{"formula": "KLi2PaBr8", "space_group": "C2/m", "property": "refractive index and optical absorption", "method": {"name": "r²SCAN+rVV10 by independent particles, moved to HSE06's gap, without excitons, local fields, phonons or spin–orbit coupling", "program": "dft", "known_error": "In our tests on 54 crystals with direct gaps over 1.2 eV, it missed the refractive index measured below the gap by 3% on average, while Abbe numbers were about a quarter too high, and absorption near the edge was often only half the measured."}, "notes": ["If p, d or f levels of Pa form a band edge, spin–orbit coupling mixes them, which can brighten a weak or forbidden transition, though not one that parity forbids, and can shrink the spread between polarisations. r²SCAN+rVV10 misplaces the f levels of Pa, so the transitions from or to them are unreliable.", "The onsets share the error of HSE06's gap. In our three tests on gaps that end in an empty f level, HSE06 without spin–orbit coupling lay 0 to 1.1 eV above the measured optical gap.", "Coordinates of k are in the reciprocal axes of the conventional cell.", "The remaining notes are on the crystal's structure and ground state.", "Few compounds of Pa have been made, so a missing competing phase is likelier than usual.", "Where empty 5f levels set the gap, that in r²SCAN+rVV10 can be far narrower than a hybrid functional's, and we haven't tested it against measurement.", "With spin–orbit coupling a gap in r²SCAN+rVV10 is usually too narrow, so it needn't be nearer the real one than the gap without."], "caution": "Some of these results are doubtful; see the notes after them.", "values": {"refractive_index_at_long_wavelengths": 1.82, "electronic_permittivity": 3.3, "refractive_index_at_589_nm": 1.89, "refractive_index_at_589_nm_by_polarisation": {"along b": 1.88, "at 10° from c": 1.88, "nearly perpendicular to the bc plane": 1.9}, "birefringence_at_long_wavelengths": 0.023, "birefringence_at_589_nm": 0.022, "abbe_number": null, "onset_of_direct_absorption_at_1_per_μm_eV": 2.93, "onset_above_band_gap_eV": 0.33, "onset_of_direct_absorption_at_10_per_μm_eV": 3.52, "direct_absorption_at_589_nm_per_μm": 0, "efficiency_of_an_ideal_solar_cell_0.5_μm_thick_by_direct_absorption_percent": 4.5}, "structure": {"cell": {"a": 10.02, "b": 8.528, "c": 9.407, "beta": 95.13}, "sites": [["K", "2a", 0, 0, 0], ["Li", "4i", 0.497, 0, 0.8369], ["Pa", "2c", 0, 0, 0.5], ["Br", "4i", 0.2657, 0, 0.4996], ["Br", "4i", 0.3114, 0, -0.0156], ["Br", "8j", 0.0181, 0.2236, 0.7083]], "relaxed_in": "r²SCAN+rVV10", "starting_structure": "a calculated one from the Alexandria database"}, "ground_state": {"method": "r²SCAN+rVV10", "program": "dft", "energy_above_hull_meV_per_atom": 75, "magnetic_order": "none"}, "notes_on_the_results": {"notes": ["Every transition is moved up by 1.20 eV, which makes the least direct gap 2.60 eV, as in HSE06. That is also its band gap.", "The transition across r²SCAN+rVV10's least direct gap, at the zone-boundary point k = (1, 0, 0), is forbidden or nearly so: its Kane energy 2|p|²/m is under 0.01 eV. No transition at that point up to 3.0 eV higher has a mean Kane energy of 1 eV.", "Direct absorption that is under 1 per μm, but can still matter in a thick piece, begins at the least direct gap of 2.60 eV.", "Some polarisation reaches 1 per μm at 2.90 eV, and at 3.07 eV all of them do, a spread of 0.17 eV. The first polarisation lies along b and the last at 14° from a, 90° apart.", "Up to 10 eV, the mean ε₂, smoothed by 0.1 eV, has peaks of 2.4 at 4.2 eV and 5.3 at 6.8 eV.", "The mean index rises by 0.0680 from 656 to 486 nm, for an Abbe number of 13.1, which doesn't count, since the crystal absorbs at or near those wavelengths.", "Sunlight (AM1.5G) offers 5.0 mA/cm² above the band gap of 2.60 eV, of which a film 500 nm thick on a mirror, with no reflection at its front, absorbs 2.2. With only the radiative loss of a perfect absorber with that gap, a film's efficiency would be 4.5%.", "Spin–orbit coupling, which is left out, narrows the least direct gap by 0.18 eV, and may move the onsets by as much.", "The remaining notes are on the crystal's structure and ground state.", "The crystal's relaxation moved far from the starting structure.", "The crystal's strongest bonds, judged by their lengths, formed layers before its relaxation, and now form a three-dimensional network."]}, "run_times": {"this_property": ["HSE06 single point with band energies (12 atoms, 45 k-points, bands at 5 k-points): 3.6 min on 16 vCPUs (Intel Xeon).", "r²SCAN+rVV10 single point with independent-particle optics (12 atoms, 48 k-points, 24-point k-mesh for the optics, 123 bands, k·p interpolation between the k-points): 73 s on 4 vCPUs (Intel Xeon).", "r²SCAN+rVV10 single point with independent-particle optics (12 atoms, 48 k-points, 1 k-point for the optics, 33 empty bands): 46 s on 4 vCPUs (Intel Xeon).", "Together these used 66 vCPU-minutes."]}}